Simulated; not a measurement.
{"formula": "RbBeMnS3", "space_group": "Cmcm", "property": "magnetic ordering temperature, exchange couplings and magnons", "method": {"name": "r²SCAN fit to collinear orders' energies, with a classical Monte Carlo", "program": "The DFT code and UppASD 6.0.2", "known_error": "On insulators in our tests, it came within a quarter of the measured ordering temperature for 8 of 17, and was mostly too high."}, "notes": ["The couplings are from the energies of collinear orders, with the relaxed crystal held. 12 runs were made, in cells of up to 24 atoms. The k-meshes have 32 to 80 points.", "The Curie–Weiss temperature is much rougher than an ordering temperature, and can have the wrong sign where couplings compete.", "With the same couplings, quantum spins S would have mean-field and Curie–Weiss temperatures (S + 1)/S times as large as these classical ones.", "For Cr, Mn, Fe and Ni, r²SCAN's couplings are about 1.2 to 2.2 times too strong (judging by Alaei et al., arXiv:2504.15764). Classical spins order too low, which partly hides that in the temperature.", "The remaining notes are on the crystal's structure and ground state.", "r²SCAN can choose the wrong magnetic order, or give one to a crystal that really has none."], "caution": "Some of these results are doubtful; see the notes after them.", "values": {"neel_temperature_K": null}, "structure": {"cell": {"a": 3.518, "b": 14.516, "c": 10.035}, "sites": [["Rb", "4c", 0, 0.2558, 0.25], ["Be", "4c", 0, 0.5235, 0.25], ["Mn", "4a", 0, 0, 0], ["S", "4c", 0, 0.9428, 0.25], ["S", "8f", 0, 0.3989, 0.5686]], "relaxed_in": "r²SCAN", "starting_structure": "a calculated one from the Open Quantum Materials Database"}, "ground_state": {"method": "r²SCAN", "program": "dft", "energy_above_hull_meV_per_atom": 23, "magnetic_order": "antiferromagnetic"}, "notes_on_the_results": {"notes": ["The fit is too poor for any of the figures below to be given as a value. Such a misfit comes from couplings of more than two spins, from orbitals that are filled differently in different orders, or from longer couplings than could be fitted.", "They are fitted to E = −Σ J e·e over pairs of unit vectors, so a positive J favours parallel spins. There are 4 couplings, out to 7.5 Å, which take in those of longer bonds. Of the couplings, 2 are too small to tell from none, and taken as none. The fit has no separate term for one bond within that reach, at 7.04 Å, so its coupling is either missing or taken in by others. The model lacks a coupling between spins two steps apart along a row of neighbours, at 7.0 Å, which no order in a merely doubled cell can show. The fit misses the energies by 5.4 meV per spin, where those energies span 66 meV per spin. The spins are Mn 4.0 μB, by the orders' net moments.", "The chief couplings in meV, each with the first atom's number of such neighbours and how their spins lie: Mn–Mn −12.4 (2 at 3.52 Å, opposed), −18.3 (2 at 5.02 Å, opposed).", "All of one atom's couplings add up to: Mn +61.5 meV. In such a sum each counts as positive where it favours this order. In the model, parallel spins lie 61 meV per spin above this order, with the structure held.", "In the model this order is stable against every small turn, so no spiral, canting or other order lies lower.", "In a classical Monte Carlo (UppASD) it orders at 98 K, against 238 K in mean field. In one direction its order has next to no stiffness, since its layers or chains are hardly coupled or since couplings cancel, and a lone layer or chain of such spins never quite orders. So the Monte Carlo's figure is only an estimate: the temperature at which the order spreads across the finite sample that was simulated, or across one of its layers. Whether and where the real crystal orders would depend on its anisotropy and on quantum fluctuations, which are left out. The Curie–Weiss temperature is −238 K for these classical spins.", "Magnons, by UppASD's linear spin-wave theory without anisotropy: their band is 31 meV wide, and long waves travel at 18 km/s in the fastest direction. The long waves' speed in the slowest direction couldn't be settled.", "The remaining notes are on the crystal's structure and ground state.", "Without a U, the gap in r²SCAN of a compound with moments on an open d shell can be several times too narrow."]}, "run_times": {"this_property": ["r²SCAN single point, 7 runs (24 atoms, spin-polarised): from 13 s to 23 s (both of those: 40 k-points) on 16 vCPUs (Intel Xeon), summing to 2.2 min.", "r²SCAN single point, 5 runs (spin-polarised): from 26 s (12 atoms, 80 k-points) to 46 s (24 atoms, 32 k-points) on 4 vCPUs (Intel Xeon), summing to 3.0 min.", "UppASD, classical Heisenberg Monte Carlo temperature scan with the model's ground state and spin waves (4 spins and 8 couplings per cell, supercells of some thousands of spins): 36 s on 16 vCPUs (AMD EPYC).", "Together these used 57 vCPU-minutes."]}}